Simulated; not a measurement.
{"formula": "Th6Mn23", "space_group": "Fm-3m", "property": "orbital make-up of the electronic states", "method": {"name": "r²SCAN, with Löwdin's projections of the states", "program": "our DFT code", "known_error": "In our tests on 61 crystals, our DFT code and VASP agreed within 0.05 eV on a centre and 1 point on a share nine times in ten, but another choice of orbitals often changes a share by 10 to 60% of itself, and typically moves a centre by 0.1 eV, or by 0.3 for an early metal's d and 0.7 for a metal's p."}, "notes": ["Our DFT code projects the states on free atoms' orbitals, made orthogonal by Löwdin's method, and our own script averages over energy, so counts and shares are approximate.", "A shell's centre is the mean energy of the middle 80% of its filled states, over all its element's atoms, and its marks are the means around their 10% and 90% points. Its count includes its share of the bonds, so a formally empty shell has one too.", "Energies are from the Fermi level, and states are counted down to −12 eV, or −17 for Th 6d. A shell may have gaps between its marks, so its centre is a mean and needn't be a level. Weight in a distant band can pull a mark far out, and the centre too.", "Densities of states are of both spins, and are converged to about 5%, except beside narrow peaks and in dips. Those at the Fermi level are averaged over about 0.1 eV, so beside a steep edge they take in its tail.", "The rest of the states lies in shells that aren't named, such as most elements' outer s, or in no orbital, as between the atoms. Most metals' empty p shells aren't projected on, so their neighbours' counts and shares take in part of that weight.", "The d shell of Th is wide enough to take in part of the neighbours' states, so its weight in the filled states and at the Fermi level can be too high.", "The f shell of Th is empty in the free atom, so its count is mixed in from other states, and its weight in the filled states and at the Fermi level depends much on the projection.", "These states are calculated without spin–orbit coupling, which would split Th 5f and Th 6d.", "The remaining notes are on the crystal's structure and ground state.", "r²SCAN can give a metal moments that are too large, or that the real one lacks, and can choose the wrong order.", "r²SCAN's large moments on Mn made several metals' volumes over 5% too large in our tests."], "caution": "The crystal's structure or ground state is in some doubt; see the notes after the results.", "values": {"filled_shells": {"Th 6d": {"electrons_per_atom": 3.4, "centre_eV": -2.02, "lower_mark_eV": -4.5, "upper_mark_eV": -0.4}, "Th 5f": {"electrons_per_atom": 0.5, "centre_eV": -1.5, "lower_mark_eV": -3.8, "upper_mark_eV": -0.2}, "Mn 3d": {"electrons_per_atom": 5.6, "centre_eV": -3.09, "lower_mark_eV": -4.2, "upper_mark_eV": -1.1}}, "states_at_the_fermi_level_per_eV_per_atom": 0.55, "mean_states_per_eV_per_atom_in_ranges_from_the_fermi_level": {"−1.5 to 0 eV": 0.86, "−0.3 to 0 eV": 0.7, "0 to 0.3 eV": 0.63, "0 to 1.5 eV": 1.38}, "shares_at_the_fermi_level_percent": {"Mn 3d": 45, "Th 6d": 25, "Th 5f": 7, "the rest": 23}, "states_at_the_fermi_level_per_eV_per_atom_of_its_element": {"Th 6d": 0.68, "Th 5f": 0.18, "Mn 3d": 0.31}}, "structure": {"cell": {"a": 12.859}, "sites": [["Th", "24e", 0.3, 0, 0], ["Mn", "4a", 0, 0, 0], ["Mn", "24d", 0, 0.25, 0.25], ["Mn", "32f", 0.1202, 0.1202, 0.1202], ["Mn", "32f", 0.3226, 0.3226, 0.3226]], "relaxed_in": "r²SCAN", "starting_structure": "a measured one from the Crystallography Open Database"}, "ground_state": {"method": "r²SCAN", "program": "our DFT code", "energy_above_hull_meV_per_atom": 0, "magnetic_order": "ferrimagnetic"}, "notes_on_the_results": {"notes": ["Within 1.5 eV of the Fermi level the density of states, per eV and atom and averaged over about 0.1 eV, is highest (2.25) at +1.35 eV. Within 1.5 eV of the Fermi level it is lowest (0.54) at +0.05 eV.", "The remaining notes are on the crystal's structure and ground state.", "Its volume ends 8% larger than in the measured structure from which it began, which is beyond the usual error."]}, "run_times": {"this_property": ["Our DFT code, r²SCAN single point with density of states (29 atoms, 5×5×5 k-mesh, 9×9×9 k-mesh for the density of states, spin-polarised): 1.8 min on 16 vCPUs (AMD EPYC)."]}}